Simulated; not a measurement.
{"series": "Loss of PH3 from MF3(PH3) as a neutral molecule, in the gas", "what_changes": "the central atom, M", "about": "These values are gathered from the members' own records, and the series may have further members that aren't given here. A pair of members is compared in the methods that have both. The methods disagree on it if two put it in opposite orders, each by more than any stated margin, and it's otherwise too close to tell if one is within that margin. Signs are counted likewise. A percentage is null where the mean size is within the margin. Agreement between methods doesn't show that they're right.", "quantities": [{"quantity": "the reaction's enthalpy at 298 K, in kJ/mol", "methods_and_checks": ["Single points, in Gaussian bases, on PBE0-D3(BJ) structures, with shared vibrational and spin–orbit terms. CCSD(T) is in a triple-zeta basis, with MP2's correction to quadruple zeta. A member may never have been made. The check that follows covers only the members that are marked as within it. On 25 measured binding enthalpies of neutral ligands (mostly CO on transition metals, and amines and ethers on group 13), ωB97M-V is off by a mean of 13 kJ/mol (12%), and misses the marks that were set beforehand."], "members": [{"member": "BF3(PH3)", "note": "It's within the check. In the lowest form found, PH3 is only loosely held, over 1.3 times the sum of the covalent radii from the centre.", "ωB97M-V": 9.9, "PBE0-D3(BJ)": 11.4, "r²SCAN-D4": 11.4, "ωB97M(2)": 8.5, "CCSD(T)": 7.4}, {"member": "AlF3(PH3)", "note": "It's within the check.", "ωB97M-V": 79.0, "PBE0-D3(BJ)": 88.3, "r²SCAN-D4": 87.0, "ωB97M(2)": 80.3, "CCSD(T)": 78.6}, {"member": "GaF3(PH3)", "note": "It's within the check.", "ωB97M-V": 81.2, "PBE0-D3(BJ)": 88.1, "r²SCAN-D4": 90.3, "ωB97M(2)": 83.7, "CCSD(T)": 83.7}, {"member": "InF3(PH3)", "note": "It's within the check.", "ωB97M-V": 80.4, "PBE0-D3(BJ)": 85.3, "r²SCAN-D4": 85.3, "ωB97M(2)": 83.4, "CCSD(T)": 82.3}], "agreement": {"margin": 4.0, "all methods": {"on_each_member's_sign": {"agree": 4, "disagree": 0}, "on_each_pair's_order": {"agree": 3, "disagree": 0, "too_close_to_tell": 3}}, "PBE0-D3(BJ) against ωB97M-V": {"on_each_member's_sign": {"agree": 4, "disagree": 0}, "on_each_pair's_order": {"agree": 3, "disagree": 0, "too_close_to_tell": 3}, "mean_difference": 5.65, "mean_absolute_difference_as_percent_of_the_mean_size": 9.0, "mean_absolute_difference_in_changes_between_members_as_percent_of_their_mean_size": 11.8}, "r²SCAN-D4 against ωB97M-V": {"on_each_member's_sign": {"agree": 4, "disagree": 0}, "on_each_pair's_order": {"agree": 3, "disagree": 0, "too_close_to_tell": 3}, "mean_difference": 5.87, "mean_absolute_difference_as_percent_of_the_mean_size": 9.4, "mean_absolute_difference_in_changes_between_members_as_percent_of_their_mean_size": 12.0}, "ωB97M(2) against ωB97M-V": {"on_each_member's_sign": {"agree": 4, "disagree": 0}, "on_each_pair's_order": {"agree": 3, "disagree": 0, "too_close_to_tell": 3}, "mean_difference": 1.35, "mean_absolute_difference_as_percent_of_the_mean_size": 3.3, "mean_absolute_difference_in_changes_between_members_as_percent_of_their_mean_size": 6.7}, "CCSD(T) against ωB97M-V": {"on_each_member's_sign": {"agree": 4, "disagree": 0}, "on_each_pair's_order": {"agree": 3, "disagree": 0, "too_close_to_tell": 3}, "mean_difference": 0.375, "mean_absolute_difference_as_percent_of_the_mean_size": 2.9, "mean_absolute_difference_in_changes_between_members_as_percent_of_their_mean_size": 8.0}}}, {"quantity": "the length of the bond that breaks, in Å", "methods_and_checks": ["Relaxed in PBE0-D3(BJ), in the DFT code. On 33 measured gas-phase bond lengths, PBE0-D3(BJ) is off by a mean of 0.009 Å (0.5%), and passes the marks that were set beforehand."], "members": [{"member": "AlF3(PH3)", "PBE0-D3(BJ)": 2.49}, {"member": "GaF3(PH3)", "PBE0-D3(BJ)": 2.476}, {"member": "InF3(PH3)", "PBE0-D3(BJ)": 2.682}]}]}